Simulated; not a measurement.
{"material": "amorphous La₀.₇Si₀.₃O₁.₆₅ on Si", "family": "amorphous insulators on silicon, germanium and other cubic channels", "design": {"channel": "Si", "host": "La", "guest": "Si", "share": 0.3, "nitrogen": 0}, "what": "one periodic stack of amorphous La₀.₇Si₀.₃O₁.₆₅ and Si(001), with two interfaces", "formula": "La28O82Si100", "method": "A stack is periodic, with two abrupt interfaces on Si(001), and has no native oxide, interlayer, hydrogen or fixed charge. The insulator has just enough extra anions to take the electrons of the faces' cut bonds. The insulator was melted and quenched between the faces by the learned potential PET-MAD, with every mass set to 25 u, under restraints that keep the channel whole, its back bonds free of anions, the anions apart and the film unpolarised. Then r²SCAN relaxed it for up to about eight steps at one k-point, with the channel's inner planes held, and lined up the two sides by the potentials at their atoms. The insulator's edges are medians over 6 cells of the glass alone, which PET-MAD quenched and r²SCAN relaxed. They are from PBE0 with 1/ε∞ of exact exchange, in one snapshot of PET-MAD's zero-point and 300 K vibrations. The channel's edges are HSE06's at r²SCAN's lattice, with the valence edge raised as spin–orbit coupling raises r²SCAN's. The code is our DFT code, but for the channel's lattice and spin–orbit shift and the glass's ε∞, which are VASP's.", "check_against_measurements": {"summary": "This method failed its check, against internal photoemission from one group on 12 channels and photoemission from seven groups on silicon. Between channels, a change in the insulator's conduction edge over the channel's valence edge was 0.68 eV off (root mean square), where 0.5 was allowed and predicting no change gives 0.70. A change of insulator was 0.69 eV off for electrons, against 0.64, and 0.87 for holes, against 0.92. Without silica, both were about twice as far off as predicting no change. Against internal photoemission, the conduction edges of insulators other than silica lay 0.5 eV too low on silicon, on average, and 0.5 eV too high on germanium. Barriers for holes were 0.7 eV too high on average, and Al₂O₃'s and HfO₂'s on silicon 0.9 to 2.3 eV too high. Nine of the alloy channels weren't compared, SiGe among them. The channel's gap, which the barrier for electrons subtracts, is unchecked, as are the density, the permittivity and the bonds.", "properties": {}}, "caveats": ["The potential feels no long-range field, and it sets where the ions near the interface end up, and so the interface's dipole. Melting eight pairs again in r²SCAN moved their mean barriers by up to 0.7 eV, and the standard errors leave that out.", "A stack has a gap if r²SCAN gives it over 0.3 eV at its one k-point. The others are averaged in, and the mean is unsound if they are the majority.", "By our own rule, a cell is partly crystallised if its cations' strongest Bragg peak is over half a perfect crystal's. Glassy ones have 0.15 to 0.4 of it, and some lie between.", "The hybrid's gaps of these glasses can miss those of real films by about 2 eV either way. Silica's is 9.9 eV against a measured 8.9 (Afanas'ev and Stesmans, 2000)."], "against_photoemission": "This very pair wasn't compared. In the check's AlLaO₃ on Si, the insulator's conduction edge over the channel's valence edge is within 0.1 eV of one group's measured value, and the barrier for holes is 0.36 eV above what follows from that group's gap of the insulator. In the check's LaLuO₃ on Si, the insulator's conduction edge over the channel's valence edge is 0.12 eV below one group's measured value, and the barrier for holes is 0.21 eV above what follows from that group's gap of the insulator. In the check's LaScO₃ on Si, the insulator's conduction edge over the channel's valence edge is 0.18 eV below one group's measured value, and the barrier for holes is within 0.1 eV of what follows from that group's gap of the insulator. This design may miss by another amount.", "this_stack": {"electron_barrier_ev": 2.542, "hole_barrier_ev": 2.381, "r2scan_gap_at_one_k_point_ev": 1.046}, "mean_of_all_stacks": {"electron_barrier_ev": 2.28, "hole_barrier_ev": 2.641, "percent_with_a_gap": 90.0}, "partly_crystallised": false, "strongest_bragg_peak_of_the_cations": 0.212, "mean_atom_of_the_channel_faces": {"bonds_to_insulator_anions": 2.0, "bonds_to_insulator_cations": 0.0, "bonds_along_the_face": 0.0, "share_with_under_four_bonds": 0.0}, "largest_force_left_ev_angstrom": 0.115, "quench_ps": 13.8, "structure_from_learned_potential": {"lattice_angstrom": [[10.88, 0.0, 0.0], [0.0, 10.88, 0.0], [0.0, 0.0, 31.733]], "sites_fractional": [["Si", 0.9804, 0.9873, 0.4312], ["Si", 0.2768, 0.2763, 0.429], ["Si", 0.0205, 0.5358, 0.4306], ["Si", 0.241, 0.7259, 0.4274], ["Si", 0.5374, 0.031, 0.4321], ["Si", 0.7438, 0.2343, 0.4312], ["Si", 0.4866, 0.4834, 0.4294], ["Si", 0.7818, 0.7762, 0.4293], ["Si", 0.1242, 0.3801, 0.3894], ["Si", 0.3831, 0.1275, 0.3871], ["Si", 0.129, 0.878, 0.3878], ["Si", 0.379, 0.6204, 0.3847], ["Si", 0.6352, 0.3785, 0.3886], ["Si", 0.8736, 0.1222, 0.386], ["Si", 0.6325, 0.8815, 0.3884], ["Si", 0.8807, 0.6328, 0.3852], ["Si", 0.0014, 0.2513, 0.3449], ["Si", 0.2538, 0.0027, 0.3443], ["Si", 0.0051, 0.7557, 0.3426], ["Si", 0.2491, 0.4988, 0.3428], ["Si", 0.5065, 0.2555, 0.3438], ["Si", 0.7517, 0.0005, 0.3421], ["Si", 0.5038, 0.7538, 0.3446], ["Si", 0.7536, 0.5036, 0.3439], ["Si", 0.125, 0.125, 0.3], ["Si", 0.375, 0.375, 0.3], ["Si", 0.125, 0.625, 0.3], ["Si", 0.375, 0.875, 0.3], ["Si", 0.625, 0.125, 0.3], ["Si", 0.875, 0.375, 0.3], ["Si", 0.625, 0.625, 0.3], ["Si", 0.875, 0.875, 0.3], ["Si", 0.0, 0.0, 0.2571], ["Si", 0.25, 0.25, 0.2571], ["Si", 0.0, 0.5, 0.2571], ["Si", 0.25, 0.75, 0.2571], ["Si", 0.5, 0.0, 0.2571], ["Si", 0.75, 0.25, 0.2571], ["Si", 0.5, 0.5, 0.2571], ["Si", 0.75, 0.75, 0.2571], ["Si", 0.125, 0.375, 0.2143], ["Si", 0.375, 0.125, 0.2143], ["Si", 0.125, 0.875, 0.2143], ["Si", 0.375, 0.625, 0.2143], ["Si", 0.625, 0.375, 0.2143], ["Si", 0.875, 0.125, 0.2143], ["Si", 0.625, 0.875, 0.2143], ["Si", 0.875, 0.625, 0.2143], ["Si", 0.0, 0.25, 0.1714], ["Si", 0.25, 0.0, 0.1714], ["Si", 0.0, 0.75, 0.1714], ["Si", 0.25, 0.5, 0.1714], ["Si", 0.5, 0.25, 0.1714], ["Si", 0.75, 0.0, 0.1714], ["Si", 0.5, 0.75, 0.1714], ["Si", 0.75, 0.5, 0.1714], ["Si", 0.125, 0.125, 0.1286], ["Si", 0.375, 0.375, 0.1286], ["Si", 0.125, 0.625, 0.1286], ["Si", 0.375, 0.875, 0.1286], ["Si", 0.625, 0.125, 0.1286], ["Si", 0.875, 0.375, 0.1286], ["Si", 0.625, 0.625, 0.1286], ["Si", 0.875, 0.875, 0.1286], ["Si", 0.0007, 0.9987, 0.0857], ["Si", 0.2525, 0.2477, 0.0848], ["Si", 0.9985, 0.5009, 0.085], ["Si", 0.2544, 0.7447, 0.0869], ["Si", 0.5014, 0.0001, 0.0872], ["Si", 0.7522, 0.2469, 0.0865], ["Si", 0.4999, 0.4994, 0.0851], ["Si", 0.7487, 0.7513, 0.0843], ["Si", 0.1248, 0.3722, 0.0429], ["Si", 0.3822, 0.1221, 0.043], ["Si", 0.1315, 0.8725, 0.0462], ["Si", 0.3781, 0.6246, 0.0415], ["Si", 0.6238, 0.3683, 0.0445], ["Si", 0.8749, 0.1213, 0.0425], ["Si", 0.6178, 0.8756, 0.0426], ["Si", 0.8736, 0.6279, 0.0403], ["Si", 0.9801, 0.2664, 0.001], ["Si", 0.2711, 0.9788, 0.0039], ["Si", 0.0284, 0.7374, 0.0018], ["Si", 0.2327, 0.5146, 0.0016], ["Si", 0.5213, 0.2298, 0.9991], ["Si", 0.726, 0.0177, 0.0014], ["Si", 0.478, 0.7706, 0.9976], ["Si", 0.7634, 0.4728, 0.003], ["O", 0.6732, 0.3242, 0.8864], ["O", 0.8212, 0.2771, 0.4709], ["La", 0.0451, 0.4488, 0.7285], ["O", 0.865, 0.4691, 0.5675], ["O", 0.2576, 0.6241, 0.5909], ["Si", 0.2415, 0.48, 0.5793], ["La", 0.3851, 0.2838, 0.6367], ["O", 0.4473, 0.571, 0.7463], ["O", 0.4767, 0.7875, 0.5637], ["O", 0.739, 0.9699, 0.5668], ["La", 0.002, 0.3523, 0.6189], ["O", 0.5676, 0.9823, 0.6417], ["O", 0.4871, 0.7616, 0.8331], ["O", 0.68, 0.8595, 0.8803], ["La", 0.493, 0.6266, 0.6112], ["Si", 0.3511, 0.7203, 0.8496], ["La", 0.9041, 0.0884, 0.7031], ["La", 0.2587, 0.9995, 0.471], ["O", 0.5685, 0.112, 0.8311], ["O", 0.237, 0.2266, 0.4754], ["O", 0.0387, 0.0487, 0.4732], ["O", 0.7074, 0.5056, 0.9565], ["O", 0.4604, 0.4772, 0.6694], ["O", 0.1722, 0.0381, 0.888], ["O", 0.2741, 0.4318, 0.7208], ["O", 0.2019, 0.137, 0.6229], ["La", 0.7672, 0.7193, 0.9346], ["O", 0.0141, 0.2252, 0.9526], ["Si", 0.1765, 0.1261, 0.6732], ["O", 0.0098, 0.5285, 0.6643], ["O", 0.8447, 0.3674, 0.7414], ["O", 0.1316, 0.6326, 0.4428], ["Si", 0.7158, 0.4664, 0.5728], ["O", 0.0752, 0.2326, 0.6867], ["La", 0.2261, 0.0004, 0.7582], ["O", 0.67, 0.5937, 0.5495], ["O", 0.391, 0.3688, 0.4422], ["O", 0.4076, 0.0426, 0.9103], ["O", 0.2147, 0.4088, 0.6239], ["O", 0.0699, 0.6551, 0.7588], ["O", 0.5737, 0.2285, 0.6678], ["La", 0.8767, 0.647, 0.5258], ["O", 0.6249, 0.1473, 0.4476], ["Si", 0.4226, 0.1371, 0.8275], ["La", 0.5439, 0.1018, 0.7264], ["La", 0.2616, 0.2336, 0.9233], ["O", 0.5506, 0.7123, 0.9584], ["O", 0.0875, 0.5672, 0.8367], ["O", 0.5765, 0.3186, 0.7572], ["O", 0.3427, 0.0072, 0.8334], ["Si", 0.6348, 0.7531, 0.8475], ["O", 0.9928, 0.7972, 0.9561], ["O", 0.959, 0.5054, 0.4758], ["Si", 0.3664, 0.5392, 0.7034], ["Si", 0.8212, 0.8916, 0.599], ["O", 0.6556, 0.6259, 0.8742], ["O", 0.31, 0.1415, 0.6964], ["O", 0.3669, 0.8705, 0.9863], ["La", 0.5433, 0.766, 0.7479], ["O", 0.0245, 0.7983, 0.8303], ["O", 0.9311, 0.3751, 0.835], ["O", 0.2525, 0.7271, 0.8107], ["O", 0.1169, 0.9994, 0.6913], ["La", 0.3749, 0.3878, 0.7838], ["Si", 0.0751, 0.413, 0.8363], ["La", 0.5336, 0.4684, 0.91], ["La", 0.6939, 0.1534, 0.6033], ["O", 0.2042, 0.8788, 0.613], ["O", 0.1321, 0.4393, 0.5482], ["O", 0.3017, 0.6581, 0.6835], ["O", 0.2657, 0.4643, 0.9547], ["O", 0.8541, 0.0737, 0.8759], ["O", 0.931, 0.5714, 0.9174], ["O", 0.1565, 0.3665, 0.7977], ["La", 0.5234, 0.743, 0.4979], ["O", 0.1937, 0.0562, 0.9698], ["O", 0.9281, 0.809, 0.5759], ["O", 0.7337, 0.721, 0.4739], ["O", 0.3111, 0.7803, 0.4683], ["O", 0.2502, 0.0129, 0.538], ["O", 0.8881, 0.8744, 0.4455], ["La", 0.3868, 0.9629, 0.5916], ["O", 0.8725, 0.3716, 0.9908], ["O", 0.5474, 0.7484, 0.6716], ["O", 0.3842, 0.4337, 0.5677], ["O", 0.7606, 0.1006, 0.7626], ["La", 0.6421, 0.0788, 0.8992], ["O", 0.9815, 0.2022, 0.5636], ["La", 0.0153, 0.2946, 0.5021], ["O", 0.4739, 0.1746, 0.5773], ["La", 0.7479, 0.2818, 0.7985], ["O", 0.0127, 0.0216, 0.7693], ["O", 0.6284, 0.1268, 0.9832], ["O", 0.3778, 0.169, 0.7796], ["La", 0.9954, 0.0114, 0.928], ["O", 0.4246, 0.9277, 0.7456], ["O", 0.5184, 0.5308, 0.4763], ["La", 0.8669, 0.9456, 0.8099], ["Si", 0.6376, 0.8649, 0.6622], ["O", 0.466, 0.2897, 0.9562], ["O", 0.8889, 0.9925, 0.6304], ["O", 0.6668, 0.4795, 0.6208], ["La", 0.4784, 0.3076, 0.5199], ["O", 0.7783, 0.959, 0.9577], ["O", 0.1289, 0.626, 0.9898], ["O", 0.6903, 0.9097, 0.7079], ["O", 0.3556, 0.5868, 0.8715], ["La", 0.0679, 0.008, 0.5761], ["La", 0.6867, 0.3954, 0.6905], ["La", 0.1346, 0.7095, 0.6446], ["O", 0.1201, 0.3836, 0.8848], ["La", 0.1334, 0.6062, 0.9106], ["O", 0.2999, 0.821, 0.8852], ["La", 0.8735, 0.3727, 0.9076], ["Si", 0.1003, 0.6924, 0.806], ["O", 0.6611, 0.338, 0.5542], ["Si", 0.3055, 0.973, 0.8824], ["O", 0.8239, 0.2527, 0.6537], ["O", 0.7376, 0.8034, 0.6295], ["O", 0.3804, 0.2548, 0.8569], ["O", 0.7041, 0.7742, 0.8032], ["O", 0.483, 0.9717, 0.475]]}, "structure_after_r2scan": {"lattice_angstrom": [[10.88, 0.0, 0.0], [0.0, 10.88, 0.0], [0.0, 0.0, 31.733]], "sites_fractional": [["Si", 0.9786, 0.9888, 0.428], ["Si", 0.2741, 0.2737, 0.4274], ["Si", 0.0176, 0.5341, 0.4302], ["Si", 0.2385, 0.7255, 0.4261], ["Si", 0.5315, 0.0287, 0.4304], ["Si", 0.738, 0.2332, 0.4287], ["Si", 0.4819, 0.4841, 0.4271], ["Si", 0.7783, 0.7779, 0.4282], ["Si", 0.121, 0.379, 0.389], ["Si", 0.3798, 0.1265, 0.3857], ["Si", 0.1272, 0.8775, 0.3866], ["Si", 0.3755, 0.6213, 0.3831], ["Si", 0.6314, 0.3794, 0.3874], ["Si", 0.8703, 0.1231, 0.3842], ["Si", 0.6295, 0.8813, 0.3872], ["Si", 0.877, 0.6314, 0.3854], ["Si", 0.0003, 0.2509, 0.344], ["Si", 0.2523, 0.0013, 0.3433], ["Si", 0.0029, 0.7534, 0.3425], ["Si", 0.2469, 0.4971, 0.3423], ["Si", 0.5049, 0.2546, 0.3432], ["Si", 0.7501, 0.9993, 0.3412], ["Si", 0.5026, 0.753, 0.3437], ["Si", 0.7524, 0.5027, 0.3433], ["Si", 0.125, 0.125, 0.3], ["Si", 0.375, 0.375, 0.3], ["Si", 0.125, 0.625, 0.3], ["Si", 0.375, 0.875, 0.3], ["Si", 0.625, 0.125, 0.3], ["Si", 0.875, 0.375, 0.3], ["Si", 0.625, 0.625, 0.3], ["Si", 0.875, 0.875, 0.3], ["Si", 0.0, 0.0, 0.2571], ["Si", 0.25, 0.25, 0.2571], ["Si", 0.0, 0.5, 0.2571], ["Si", 0.25, 0.75, 0.2571], ["Si", 0.5, 0.0, 0.2571], ["Si", 0.75, 0.25, 0.2571], ["Si", 0.5, 0.5, 0.2571], ["Si", 0.75, 0.75, 0.2571], ["Si", 0.125, 0.375, 0.2143], ["Si", 0.375, 0.125, 0.2143], ["Si", 0.125, 0.875, 0.2143], ["Si", 0.375, 0.625, 0.2143], ["Si", 0.625, 0.375, 0.2143], ["Si", 0.875, 0.125, 0.2143], ["Si", 0.625, 0.875, 0.2143], ["Si", 0.875, 0.625, 0.2143], ["Si", 0.0, 0.25, 0.1714], ["Si", 0.25, 0.0, 0.1714], ["Si", 0.0, 0.75, 0.1714], ["Si", 0.25, 0.5, 0.1714], ["Si", 0.5, 0.25, 0.1714], ["Si", 0.75, 0.0, 0.1714], ["Si", 0.5, 0.75, 0.1714], ["Si", 0.75, 0.5, 0.1714], ["Si", 0.125, 0.125, 0.1286], ["Si", 0.375, 0.375, 0.1286], ["Si", 0.125, 0.625, 0.1286], ["Si", 0.375, 0.875, 0.1286], ["Si", 0.625, 0.125, 0.1286], ["Si", 0.875, 0.375, 0.1286], ["Si", 0.625, 0.625, 0.1286], ["Si", 0.875, 0.875, 0.1286], ["Si", 0.9997, 0.9993, 0.0855], ["Si", 0.2509, 0.2488, 0.0847], ["Si", 0.9981, 0.5012, 0.0847], ["Si", 0.2525, 0.7459, 0.0868], ["Si", 0.5002, 0.0005, 0.0871], ["Si", 0.7507, 0.2478, 0.0862], ["Si", 0.4986, 0.5003, 0.0851], ["Si", 0.7477, 0.7518, 0.0843], ["Si", 0.1233, 0.3724, 0.0417], ["Si", 0.3786, 0.1217, 0.0432], ["Si", 0.1293, 0.8731, 0.0456], ["Si", 0.3755, 0.625, 0.0413], ["Si", 0.6203, 0.3685, 0.0441], ["Si", 0.8723, 0.1209, 0.0418], ["Si", 0.6152, 0.8745, 0.0424], ["Si", 0.872, 0.6282, 0.0401], ["Si", 0.9756, 0.2677, 0.0002], ["Si", 0.2686, 0.979, 0.0028], ["Si", 0.0253, 0.738, 0.001], ["Si", 0.2306, 0.5168, 0.0005], ["Si", 0.5167, 0.2288, 0.9991], ["Si", 0.7213, 0.0173, 0.001], ["Si", 0.4734, 0.7707, 0.9969], ["Si", 0.7603, 0.4741, 0.0028], ["O", 0.6621, 0.324, 0.888], ["O", 0.8146, 0.2771, 0.4683], ["La", 0.0358, 0.4444, 0.7281], ["O", 0.8548, 0.4736, 0.5697], ["O", 0.2369, 0.6208, 0.5821], ["Si", 0.2321, 0.4734, 0.5758], ["La", 0.3815, 0.2823, 0.6341], ["O", 0.4317, 0.5759, 0.7446], ["O", 0.4628, 0.7862, 0.5649], ["O", 0.7518, 0.9524, 0.5675], ["La", 0.9973, 0.3452, 0.6174], ["O", 0.565, 0.9798, 0.6367], ["O", 0.4768, 0.7649, 0.8324], ["O", 0.6754, 0.8591, 0.8775], ["La", 0.468, 0.6242, 0.6131], ["Si", 0.3418, 0.7204, 0.8485], ["La", 0.8933, 0.1055, 0.7066], ["La", 0.2541, 0.9956, 0.4737], ["O", 0.5547, 0.1155, 0.8306], ["O", 0.2375, 0.2236, 0.4739], ["O", 0.0355, 0.0539, 0.4693], ["O", 0.7028, 0.5082, 0.9566], ["O", 0.4538, 0.4673, 0.6704], ["O", 0.1613, 0.0364, 0.888], ["O", 0.2616, 0.4316, 0.7211], ["O", 0.1808, 0.1452, 0.6231], ["La", 0.7599, 0.7209, 0.933], ["O", 0.0081, 0.2272, 0.9516], ["Si", 0.1683, 0.1365, 0.6743], ["O", 0.9917, 0.5208, 0.6638], ["O", 0.8408, 0.3366, 0.7375], ["O", 0.128, 0.6328, 0.4406], ["Si", 0.7043, 0.469, 0.5729], ["O", 0.0691, 0.2452, 0.6878], ["La", 0.2062, 0.0019, 0.7611], ["O", 0.6624, 0.5933, 0.5467], ["O", 0.3874, 0.3685, 0.4387], ["O", 0.3984, 0.0408, 0.9097], ["O", 0.2105, 0.4157, 0.6229], ["O", 0.0649, 0.6518, 0.7566], ["O", 0.5687, 0.2239, 0.6666], ["La", 0.8694, 0.6446, 0.5266], ["O", 0.6203, 0.1449, 0.4446], ["Si", 0.4085, 0.1398, 0.8276], ["La", 0.526, 0.1052, 0.7269], ["La", 0.2528, 0.2346, 0.9232], ["O", 0.5426, 0.7092, 0.9573], ["O", 0.0779, 0.5701, 0.8354], ["O", 0.5669, 0.3238, 0.7576], ["O", 0.3314, 0.008, 0.8333], ["Si", 0.6253, 0.7512, 0.8459], ["O", 0.9884, 0.7984, 0.9555], ["O", 0.958, 0.5028, 0.4755], ["Si", 0.3551, 0.5343, 0.7019], ["Si", 0.8207, 0.8784, 0.6046], ["O", 0.6432, 0.6245, 0.873], ["O", 0.3076, 0.1516, 0.6928], ["O", 0.3649, 0.8722, 0.9845], ["La", 0.5222, 0.7716, 0.7477], ["O", 0.0165, 0.8019, 0.8254], ["O", 0.9187, 0.3809, 0.8338], ["O", 0.2448, 0.7275, 0.8091], ["O", 0.107, 0.0143, 0.6944], ["La", 0.3639, 0.3944, 0.7846], ["Si", 0.0636, 0.416, 0.8358], ["La", 0.5214, 0.4732, 0.9122], ["La", 0.6959, 0.1424, 0.6003], ["O", 0.1922, 0.8767, 0.6165], ["O", 0.1246, 0.4177, 0.5467], ["O", 0.2941, 0.6449, 0.6758], ["O", 0.2668, 0.4691, 0.9533], ["O", 0.8408, 0.0778, 0.8764], ["O", 0.9213, 0.5773, 0.9151], ["O", 0.145, 0.3663, 0.7977], ["La", 0.5196, 0.7388, 0.4999], ["O", 0.1898, 0.0579, 0.9695], ["O", 0.9306, 0.791, 0.5842], ["O", 0.7305, 0.7252, 0.4731], ["O", 0.3091, 0.7773, 0.4671], ["O", 0.2346, 0.0061, 0.5399], ["O", 0.886, 0.8767, 0.4422], ["La", 0.375, 0.9591, 0.5943], ["O", 0.8686, 0.373, 0.9896], ["O", 0.5246, 0.754, 0.6699], ["O", 0.376, 0.4306, 0.565], ["O", 0.7442, 0.0953, 0.7643], ["La", 0.6305, 0.0832, 0.8987], ["O", 0.9582, 0.1939, 0.5624], ["La", 0.0065, 0.2822, 0.5013], ["O", 0.4673, 0.169, 0.5744], ["La", 0.7359, 0.2789, 0.798], ["O", 0.995, 0.0309, 0.7707], ["O", 0.6242, 0.1269, 0.9829], ["O", 0.3621, 0.1737, 0.78], ["La", 0.9841, 0.0149, 0.9279], ["O", 0.4015, 0.9328, 0.7439], ["O", 0.5142, 0.5329, 0.4735], ["La", 0.8507, 0.945, 0.81], ["Si", 0.623, 0.8644, 0.662], ["O", 0.4583, 0.2866, 0.9563], ["O", 0.8805, 0.9867, 0.6348], ["O", 0.6474, 0.4843, 0.6196], ["La", 0.4751, 0.3027, 0.5188], ["O", 0.7707, 0.9577, 0.957], ["O", 0.1268, 0.6276, 0.9883], ["O", 0.6634, 0.9124, 0.7086], ["O", 0.3476, 0.5856, 0.8695], ["La", 0.0551, 0.0048, 0.5804], ["La", 0.6798, 0.3905, 0.6875], ["La", 0.1153, 0.6934, 0.6394], ["O", 0.1079, 0.3879, 0.8845], ["La", 0.1254, 0.6074, 0.9092], ["O", 0.2884, 0.8193, 0.8843], ["La", 0.8621, 0.3765, 0.9066], ["Si", 0.0926, 0.6925, 0.8035], ["O", 0.6557, 0.3387, 0.5535], ["Si", 0.2947, 0.9719, 0.8822], ["O", 0.8161, 0.2535, 0.649], ["O", 0.7311, 0.7955, 0.6344], ["O", 0.3666, 0.2559, 0.8576], ["O", 0.6919, 0.7684, 0.8009], ["O", 0.4793, 0.9685, 0.4734]]}, "definitions": "The barrier for holes is the channel's valence edge less the insulator's, and that for electrons is the insulator's conduction edge less the channel's. By our own rule, the glass's valence edge passes over one filled level for every 20 anions, which in oxides usually puts it 0.2 to 0.7 eV under the highest, and with nitrogen can put it further. Its conduction edge passes over up to as many empty levels that are spread over fewer than ten atoms.", "run_times": ["r²SCAN and HSE06 on the channel's crystal in our DFT code (8 atoms): 26 s on 16 vCPUs (Intel Xeon).", "melt, quench and vibrations of the glass with PET-MAD, 6 runs (98 atoms): 1,743 to 2,119 s each on 4 vCPUs (AMD EPYC).", "r²SCAN relaxation of the glass in our DFT code, 6 runs (98 atoms): 202 to 848 s each on 16 vCPUs (AMD EPYC, Intel Xeon).", "levels of the glass in our DFT code, once with HSE06 and twice with dielectric-dependent PBE0, 6 runs (98 atoms): 207 to 514 s each on 16 vCPUs (AMD EPYC).", "melt and quench of the insulator on the channel with PET-MAD, 10 runs (210 atoms): 507 to 1,157 s each on 16 vCPUs (AMD EPYC, Intel Xeon).", "r²SCAN relaxation of the stack in our DFT code, 10 runs (210 atoms): 143 to 371 s each on 16 vCPUs (AMD EPYC, Intel Xeon)."]}